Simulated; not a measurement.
{"formula": "SrPt3Al2", "space_group": "P6/mmm", "property": "vacancy", "of": {"defect": "Al vacancy", "charge": 0}, "method": {"name": "r²SCAN supercell, relaxed in a fixed cell", "program": "dft", "known_error": "In 25 pure metals the vacancy's energy was 0.3 eV from the measured one on average and up to 1.1 eV off; no alloy or metallic compound was checked, and of magnetic compounds only two oxides, whose O vacancies were 0.3 and 0.9 eV too high."}, "notes": ["It is in a supercell of 54 atoms that repeats every 9.9 Å.", "In the compound the chemical potential of Al is at most its element's, and wherever it is lower, the vacancy costs less by as much.", "The values leave out spin–orbit coupling."], "structure": {"cell": {"a": 5.69, "c": 3.902}, "sites": [["Sr", "1a", 0, 0, 0], ["Pt", "3g", 0.5, 0, 0.5], ["Al", "2c", "1/3", "2/3", 0]], "relaxed_in": "r²SCAN", "starting_structure": "a measured one from the Crystallography Open Database"}, "values": {"formation_energy_with_its_atom_put_in_its_element_eV": 2.38, "the_same_with_no_atom_moved_eV": 2.61, "element_as": "fcc Al (space group Fm-3m)", "change_of_net_moment_muB": 0.0}, "ground_state": {"method": "r²SCAN", "program": "dft", "energy_above_hull_meV_per_atom": 0, "magnetic_order": "none"}, "notes_on_the_results": {"notes": ["Relaxing moves the nearest atoms: 6 Pt by 0.04 Å inwards.", "A learned potential (PET-OMat) gave DFT its first guess, and found no other low minimum by pushing the atoms around this vacancy."]}, "run_times": {"this_property": ["The learned potential PET-OMat, relaxations of a supercell with a vacancy (53 atoms, 1 defect position): 23 s on 16 vCPUs (Intel Xeon).", "r²SCAN relaxation in a fixed cell, 2 runs (3×3×3 k-mesh): 31 s (53 atoms, 4 steps) and 41 s (54 atoms, 5 steps) on 16 vCPUs (AMD EPYC).", "r²SCAN single point, 4 runs (53 atoms): from 30 s (3×3×3 k-mesh) to 71 s (180 k-points) on 16 vCPUs (AMD EPYC), summing to 3.2 min.", "r²SCAN single point, 2 runs (6 atoms): 4 s (243 k-points) and 7 s (1,620 k-points) on 4 vCPUs (AMD EPYC).", "Together these used 77 vCPU-minutes.", "Its runs, timed or not, include those on the perfect crystal, but not any shared ones behind its element's energy."]}}